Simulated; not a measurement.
{"formula": "NaH3Se2O6", "space_group": "P2_1/c", "property": "spin–orbit splittings at the band edges", "method": {"name": "r²SCAN with spin–orbit coupling", "program": "dft", "known_error": "In our tests on 11 semiconductors with no atom heavier than tellurium, r²SCAN's split-off energies were typically 5% under the measured ones (in Carrier and Wei, arXiv:cond-mat/0403409), while its gaps are usually too narrow, and its spin splittings have had only one test against measurement (Sakano et al., arXiv:1205.3005)."}, "notes": ["The bands, and so the gap, were made self-consistent with spin–orbit coupling, with no atom moved.", "The crystal has an inversion, which with time reversal keeps every level twofold, so no band's spins are split.", "Coordinates of k are in the reciprocal axes of the conventional cell.", "The remaining notes are on the crystal's structure and ground state.", "The gap in r²SCAN is typically 20 to 30% too narrow, by our tests."], "values": {"r²SCAN_gap_without_the_coupling_eV": 4.75, "r²SCAN_gap_with_the_coupling_eV": 4.75, "valence_top_at": "zone-boundary point k = (0, 0.5, 0.5)", "conduction_bottom_at": "near k = (0.5, 0.21, 0)", "valence_spin_splitting_meV": 0, "valence_spin_splitting_coefficient_α_eV_Å": 0, "conduction_spin_splitting_meV": 0, "conduction_spin_splitting_coefficient_α_eV_Å": 0}, "measured": ["Measured: optical gap 4.95 eV (α, single crystal, 293 K, optical absorption edge)."], "structure": {"cell": {"a": 5.804, "b": 4.853, "c": 11.564, "beta": 118.19}, "sites": [["Na", "2a", 0, 0, 0], ["H", "2b", 0.5, 0, 0], ["H", "4e", 0.2774, 0.0424, 0.6653], ["Se", "4e", 0.3274, 0.6195, 0.832], ["O", "4e", 0.1463, 0.7089, 0.1936], ["O", "4e", 0.332, 0.6741, 0.4531], ["O", "4e", 0.3519, 0.2099, 0.6415]], "relaxed_in": "r²SCAN", "starting_structure": "a calculated one from the Materials Cloud three-dimensional crystals database, as copied in the data set Massive Atomic Diversity"}, "ground_state": {"method": "r²SCAN", "program": "dft", "energy_above_hull_meV_per_atom": 0, "magnetic_order": "none"}, "notes_on_the_results": {"notes": ["Without the coupling, neither edge is a threefold level that lies clear of the other bands, so no split-off energy is given."]}, "run_times": {"this_property": ["r²SCAN+SOC single point with band energies (24 atoms, 36 k-points, with a search for the band edges over many further k-points): 14 s on 16 vCPUs (AMD EPYC)."]}}